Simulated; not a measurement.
{"formula": "Sc3MnCo2", "space_group": "P4/mmm", "property": "relaxed structure and formation energy", "method": {"name": "r²SCAN", "program": "dft", "known_error": "On magnetic metals in our tests, it missed measured formation enthalpies by 0.08 eV per atom and volumes by 2% on average. Its competing phases and elements may have used any of our builds. Put on one zero, their energies agreed within 0.13 meV per atom in nine of ten, but about one magnetic run in fifty ended in another state."}, "notes": ["A learned potential took the relaxation's first steps, and DFT finished it. No distortion of lower symmetry was looked for, except any that an order of spins or orbitals brings, so the crystal may be unstable against one.", "The hull is built from a list of measured and predicted phases of these elements, in the same method. Most of those were relaxed by a learned potential and then loosely by DFT, which in a few left the potential's cell as it was.", "In our tests the cohesive energies of 22 transition metals missed by 0.4 eV per atom on average, and a compound carries its elements' errors in proportion.", "The states at the Fermi level are averaged over about 0.1 eV.", "A label such as Sc1 counts that element's sites, in the structure's order.", "The formation energy is relative to hcp Sc (ferromagnetic in r²SCAN, unlike the real metal; the moments lower that metal by about 40 meV per Sc atom), antiferromagnetic δ-Mn (lower in r²SCAN than its usual form) and ferromagnetic fcc Co (lower in r²SCAN than its usual form).", "Our list of phases has no other structure of this formula, so none was compared.", "r²SCAN puts the magnetic metals Cr, Fe and Co too low in energy beside many of their compounds, so one that has been made can seem unstable, most of all where that element is among its competing phases. In our tests, the formation energies of CoSb, Co₂P, Zr₂Co, HfCo₂, FeGe, FeSi and Cr₃Si lay about 0.1 to 0.2 eV per atom above measured ones, but those of Pt's alloys with Cr or Fe (CrPt₃, FePt, FePt₃ and Fe₃Pt) lay about as far below.", "r²SCAN can give a metal moments that are too large, or that the real one lacks, and can choose the wrong order."], "values": {"formation_energy_eV_per_atom": -0.22, "energy_above_hull_meV_per_atom": 11, "cohesive_energy_eV_per_atom": 4.35, "band_gap_eV": 0.0, "states_at_fermi_level_per_eV_per_atom": 0.42, "unenhanced_sommerfeld_coefficient_mJ_per_K2_per_mol_of_atoms": 0.99, "density_g_per_cm3": 5.0, "volume_Å3_per_atom": 17.01, "magnetic_order": "ferrimagnetic", "kind_of_order_is_decided_in_this_method": true, "net_moment_μB_per_formula_unit": 1.02, "dimensions_of_bonding": 3, "is_polar": false, "nearest_neighbours_Å": {"Sc–Co": 2.68, "Sc–Mn": 2.98}, "neighbours": {"Sc1": "8 Co at 2.78 Å and 6 Sc (2 at 3.07 and 4 at 3.19 Å)", "Sc2": "4 Co at 2.68 Å, 4 Mn at 2.98 Å and 5 Sc (1 at 3.07 and 4 at 3.19 Å)", "Mn": "8 Sc at 2.98 Å and 4 Mn at 3.19 Å", "Co": "8 Sc (4 at 2.68 and 4 at 2.78 Å) and 5 Co (4 at 3.19 and 1 at 3.23 Å)"}, "shortest_distances_of_other_pairs_Å": {"Mn–Co": 3.39}, "lowest_mixture_of_other_formulas": [{"formula": "ScCo", "space_group": "Pm-3m", "share_of_atoms": 0.667, "formation_energy_eV_per_atom": -0.295, "structure_is_from": "the Materials Project"}, {"formula": "ScMn2", "space_group": "Fd-3m", "share_of_atoms": 0.25, "formation_energy_eV_per_atom": -0.138, "structure_is_by_analogy": true}, {"formula": "Sc", "share_of_atoms": 0.083}], "energy_above_that_mixture_meV_per_atom": 11}, "structure": {"cell": {"a": 3.193, "c": 10.013}, "sites": [["Sc", "1a", 0, 0, 0], ["Sc", "2g", 0, 0, 0.3064], ["Mn", "1d", 0.5, 0.5, 0.5], ["Co", "2h", 0.5, 0.5, 0.1614]], "relaxed_in": "r²SCAN", "before_relaxation": {"source": "a calculated one from the Alexandria database", "space_group": "P4/mmm", "cell": {"a": 3.15, "c": 9.617}, "sites": [["Sc", "1a", 0, 0, 0], ["Sc", "2g", 0, 0, 0.3192], ["Mn", "1d", 0.5, 0.5, 0.5], ["Co", "2h", 0.5, 0.5, 0.1614]]}}, "run_times": {"relaxation_and_ground_state": ["The learned potential PET-OMat, first guess at the structure, which DFT may not use (6 atoms): 11 s on 4 vCPUs (AMD EPYC).", "r²SCAN single point, 3 runs (spin-polarised): from 12 s (6 atoms, 128 k-points) to 23 s (12 atoms, 243 k-points, light settings) on 4 vCPUs (AMD EPYC), summing to 57 s.", "r²SCAN relaxation, 4 runs (spin-polarised): from 11 s (6 atoms, 392 k-points, 6 steps) to 21 s (12 atoms, 432 k-points, 4 steps) on 16 vCPUs (AMD EPYC), summing to 73 s.", "r²SCAN single point, 11 runs (spin-polarised): from 10 s (6 atoms, 486 k-points, light settings) to 25 s (12 atoms, 242 k-points, light settings) on 4 vCPUs (AMD EPYC), summing to 2.9 min.", "r²SCAN single point, 7 runs (spin-polarised): from 8 s (12 atoms, 216 k-points, light settings) to 31 s (24 atoms, 128 k-points, light settings) on 16 vCPUs, summing to 2.2 min.", "r²SCAN single point, 3 runs (12 atoms, spin-polarised): from 39 s to 67 s (both of those: 512 k-points) on 4 vCPUs (Intel Xeon), summing to 2.6 min.", "r²SCAN relaxation, 2 runs (12 atoms, 243 k-points, spin-polarised): 42 s (6 steps) and 3.2 min (7 steps) on 4 vCPUs (Intel Xeon).", "r²SCAN single point with band energies (12 atoms, 512 k-points, bands at 127 k-points, spin-polarised): 5.5 min on 4 vCPUs (Intel Xeon).", "Together these used 2.0 vCPU-hours."]}}